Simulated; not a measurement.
{"formula": "Mn3Cr3W2O16", "space_group": "P1", "property": "refractive index and optical absorption", "method": {"name": "r²SCAN+U by independent particles, moved to HSE06's gap, without excitons, local fields, phonons or spin–orbit coupling", "program": "dft", "known_error": "We have no test on magnets, and in our tests on 54 other crystals with direct gaps over 1.2 eV, it missed the refractive index measured below the gap by 3% on average."}, "notes": ["The onsets share the error of HSE06's gap. In our tests on 44 magnetic insulators of 3d metals, HSE06 missed the measured gap, mostly an edge of absorption, by 0.7 eV on average, and was usually too wide.", "Coordinates of k are in the reciprocal axes of the conventional cell.", "The remaining notes are on the crystal's structure and ground state.", "In our tests on oxides, the gap in r²SCAN with a U missed measured ones by 0.5 eV on average, and was about as often too wide as too narrow.", "r²SCAN+U can choose the wrong magnetic order, or give one to a crystal that really has none."], "caution": "Some of these results are doubtful; see the notes after them.", "structure": {"cell": {"a": 5.834, "b": 5.835, "c": 9.056, "alpha": 89.97, "beta": 91.02, "gamma": 119.3}, "sites": [["Mn", "1a", 0, 0, 0], ["Mn", "1a", 0.1641, 0.328, 0.5003], ["Mn", "1a", 0.6606, 0.8308, 0.4928], ["Cr", "1a", 0.4874, 0.9975, -0.0012], ["Cr", "1a", 0.6552, 0.3315, 0.4991], ["Cr", "1a", 0.9924, 0.5002, 0.9955], ["W", "1a", 0.1593, 0.821, 0.2776], ["W", "1a", 0.4894, 0.5019, 0.78], ["O", "1a", -0.0034, 0.51, 0.383], ["O", "1a", 0.0236, 1.0067, 0.3755], ["O", "1a", 0.15, 0.835, 0.8929], ["O", "1a", 0.1718, 0.3289, 0.885], ["O", "1a", 0.2983, 0.1203, 0.1232], ["O", "1a", 0.3028, 0.69, 0.1281], ["O", "1a", 0.308, 0.6072, 0.6344], ["O", "1a", 0.3414, 0.2031, 0.6205], ["O", "1a", 0.4814, -0.0065, 0.3777], ["O", "1a", 0.4793, 0.4995, 0.3961], ["O", "1a", 0.6428, 0.3299, 0.8785], ["O", "1a", 0.6497, 0.8168, 0.8812], ["O", "1a", 0.7666, 0.6348, 0.6318], ["O", "1a", 0.8337, 0.1575, 0.5906], ["O", "1a", 0.833, 0.1636, 0.0936], ["O", "1a", 0.8727, 0.6979, 0.1235]], "relaxed_in": "r²SCAN+U (U = 1.7 eV on Mn, 1 eV on Cr and 3 eV on W)", "starting_structure": "a calculated one from the Materials Project"}, "values": {"refractive_index_at_long_wavelengths": 2.39, "electronic_permittivity": 5.71, "refractive_index_at_589_nm": 2.68, "refractive_index_at_589_nm_by_polarisation": {"at 11° from c": 2.53, "at 50° from b": 2.71, "at 23° from a": 2.79}, "birefringence_at_long_wavelengths": 0.133, "birefringence_at_589_nm": 0.262, "abbe_number": null, "onset_of_direct_absorption_at_1_per_μm_eV": 2.0, "onset_above_band_gap_eV": 0.08, "onset_of_direct_absorption_at_10_per_μm_eV": 2.84, "direct_absorption_at_589_nm_per_μm": 2.1, "efficiency_of_an_ideal_solar_cell_0.5_μm_thick_by_direct_absorption_percent": 21.2}, "ground_state": {"method": "r²SCAN+U", "program": "dft", "energy_above_hull_meV_per_atom": 100, "magnetic_order": "ferromagnetic", "kind_of_order_is_decided_in_this_method": false}, "notes_on_the_results": {"notes": ["Every transition is moved up by 1.17 eV, which makes the least direct gap 1.97 eV, as in HSE06. The band gap in HSE06 is 1.92 eV, and without phonons nothing is absorbed between the two.", "The transition across r²SCAN+U's least direct gap, at a point near k = (0.51, −0.48, 0.17), is weak: its Kane energy 2|p|²/m is 0.04 eV, as a mean over polarisations. No transition at that point up to 3.0 eV higher has a mean Kane energy of 1 eV.", "Some polarisation reaches 1 per μm at 1.97 eV, and at 2.22 eV all of them do, a spread of 0.25 eV. The first polarisation lies at 36° from b and the last at 8° from c, 70° apart.", "Up to 9 eV, the mean ε₂, smoothed by 0.1 eV, has a peak of 6.1 at 6.2 eV.", "Light of 589 nm lies above the direct gap, so the index there is the real part of a complex one, which we haven't tested and which can change fast with the wavelength. The mean index rises by 0.0272 from 656 to 486 nm, for an Abbe number of 61.6, which doesn't count, since the crystal absorbs at or near those wavelengths.", "Sunlight (AM1.5G) offers 16.5 mA/cm² above the band gap of 1.92 eV, of which a film 500 nm thick on a mirror, with no reflection at its front, absorbs 14.2 by direct transitions. With only the radiative loss of a perfect absorber with that gap, a film's efficiency would be 21.2%. That is as uncertain as the absorption near the edge.", "The shift exceeds the gap that it corrects, so the strength of the absorption near the edge is uncertain. Where that absorption is strong, the index is uncertain too, even at long wavelengths. In a magnet one shift for all transitions is crude, and those within an ion's own shell, which colour many such crystals, are missing. If p, d or f levels of W form a band edge, spin–orbit coupling mixes them, which can brighten a weak or forbidden transition, though not one that parity forbids, and can shrink the spread between polarisations.", "The remaining notes are on the crystal's structure and ground state.", "The magnetic order is undecided, since the lowest states are too close to rank with confidence.", "The gap depends on the order: in r²SCAN+U and on the same k-points, another state, with opposed spins and no net moment, has a gap that is 0.37 eV wider."]}, "run_times": {"this_property": ["HSE06 single point with band energies (24 atoms, 32 k-points, bands at 8 k-points, spin-polarised): 97 s on 16 vCPUs (AMD EPYC).", "r²SCAN+U single point with independent-particle optics (24 atoms, 192 k-points, 218 bands, k·p interpolation between the k-points, spin-polarised): 5.3 min on 16 vCPUs (AMD EPYC).", "r²SCAN+U single point with independent-particle optics (24 atoms, 192 k-points, 1 k-point for the optics, 70 empty bands, spin-polarised): 3.7 min on 16 vCPUs (AMD EPYC).", "Together these used 2.8 vCPU-hours."]}}